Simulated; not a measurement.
{"formula": "NaAgHgBr4", "space_group": "Imma", "property": "refractive index and optical absorption", "method": {"name": "r²SCAN+rVV10 by independent particles, moved to HSE06's gap, without excitons, local fields, phonons or spin–orbit coupling", "program": "dft", "known_error": "In our tests on 54 crystals with direct gaps over 1.2 eV, it missed the refractive index measured below the gap by 3% on average, while Abbe numbers were about a quarter too high, and absorption near the edge was often only half the measured."}, "notes": ["If p, d or f levels of Hg form a band edge, spin–orbit coupling mixes them, which can brighten a weak or forbidden transition, though not one that parity forbids.", "The onsets share the error of HSE06's gap. In our tests on 80 compounds of Cu or Ag, HSE06 missed the measured gap by 0.35 eV on average, and was usually too narrow.", "The remaining notes are on the crystal's structure and ground state.", "r²SCAN+rVV10 puts Cu's and Ag's filled d levels too high, so such a compound's gap is typically 1 to 2 eV too narrow, and can close."], "caution": "Some of these results are doubtful; see the notes after them.", "structure": {"cell": {"a": 8.292, "b": 8.41, "c": 11.608}, "sites": [["Na", "4a", 0, 0, 0], ["Ag", "4c", 0.25, 0.25, 0.25], ["Hg", "4e", 0, 0.25, 0.6276], ["Br", "8h", 0, 0.0157, 0.2505], ["Br", "8i", 0.2403, 0.25, 0.0068]], "relaxed_in": "r²SCAN+rVV10", "starting_structure": "a calculated one from the Alexandria database"}, "values": {"refractive_index_at_long_wavelengths": 2.06, "electronic_permittivity": 4.26, "refractive_index_at_589_nm": 2.24, "refractive_index_at_589_nm_by_polarisation": {"along a": 2.17, "along b": 2.32, "along c": 2.23}, "birefringence_at_long_wavelengths": 0.087, "birefringence_at_589_nm": 0.148, "abbe_number": null, "onset_of_direct_absorption_at_1_per_μm_eV": 2.38, "onset_above_band_gap_eV": 0.41, "onset_of_direct_absorption_at_10_per_μm_eV": 2.99, "direct_absorption_at_589_nm_per_μm": 0.15, "efficiency_of_an_ideal_solar_cell_0.5_μm_thick_by_direct_absorption_percent": 13.6}, "ground_state": {"method": "r²SCAN+rVV10", "program": "dft", "energy_above_hull_meV_per_atom": 31, "magnetic_order": "none"}, "notes_on_the_results": {"notes": ["Every transition is moved up by 0.82 eV, which makes the least direct gap 1.96 eV, as in HSE06. That is also its band gap.", "The transition across r²SCAN+rVV10's least direct gap, at Γ, is forbidden or nearly so: its Kane energy 2|p|²/m is under 0.01 eV. The first transition at that point whose mean Kane energy is 1 eV or more lies 0.40 eV higher.", "Direct absorption that is under 1 per μm, but can still matter in a thick piece, begins at the least direct gap of 1.96 eV.", "The polarisations' onsets lie close together: their spread, from where one reaches 1 per μm to where all do, is 0.02 eV.", "Up to 9 eV, the mean ε₂, smoothed by 0.1 eV, has peaks of 3.9 at 3.5 eV, 2.8 at 4.8 eV and 3.9 at 7.3 eV.", "Light of 589 nm lies above the direct gap, so the index there is the real part of a complex one, which we haven't tested and which can change fast with the wavelength. The mean index rises by 0.2022 from 656 to 486 nm, for an Abbe number of 6.2, which doesn't count, since the crystal absorbs at or near those wavelengths.", "Sunlight (AM1.5G) offers 15.4 mA/cm² above the band gap of 1.96 eV, of which a film 500 nm thick on a mirror, with no reflection at its front, absorbs 9.0. With only the radiative loss of a perfect absorber with that gap, a film's efficiency would be 13.6%."]}, "run_times": {"this_property": ["HSE06 single point with band energies (14 atoms, 48 k-points, bands at 4 k-points): 44 s on 16 vCPUs (Intel Xeon).", "r²SCAN+rVV10 single point with independent-particle optics (14 atoms, 48 k-points, 148 bands, k·p interpolation between the k-points): 1.8 min on 4 vCPUs (Intel Xeon).", "r²SCAN+rVV10 single point with independent-particle optics (14 atoms, 48 k-points, 1 k-point for the optics, 23 empty bands): 50 s on 4 vCPUs (Intel Xeon).", "Together these used 22 vCPU-minutes."]}}